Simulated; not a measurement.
{"formula": "MoPt2Au", "space_group": "P4/mmm", "property": "Bader charges", "method": {"name": "r²SCAN, with Bader's analysis of the density", "program": "our DFT code", "known_error": "In our tests on over 100 crystals, our DFT code's and VASP's mean charges of an element differed by 0.01 e in the median, and by about 0.3 e at most, in perchlorates, where our DFT code's match a calculation with all the electrons."}, "notes": ["A Bader charge is not an oxidation state: in a salt it's usually smaller, and in an alloy it also counts how the atoms share the space.", "Our own script averages the atoms' charges, and gives any maximum of the density on a bond between two like atoms of a non-metal or metalloid to those atoms.", "Electrons between the atoms, as in an electride, count as an atom's unless the density has a maximum there.", "The values leave out spin–orbit coupling."], "structure": {"cell": {"a": 2.799, "c": 8.066}, "sites": [["Mo", "1a", 0, 0, 0], ["Pt", "2h", 0.5, 0.5, 0.2316], ["Au", "1b", 0, 0, 0.5]], "relaxed_in": "r²SCAN", "starting_structure": "a calculated one from the Alexandria database"}, "values": {"mean_charges_e": {"Mo": 1.03, "Pt": -0.48, "Au": -0.06}, "mean_basin_volumes_Å3": {"Mo": 12.4, "Pt": 16.9, "Au": 16.9}}, "ground_state": {"method": "r²SCAN", "program": "our DFT code", "energy_above_hull_meV_per_atom": 51, "magnetic_order": "none"}, "run_times": {"this_property": ["Our DFT code, r²SCAN single point with Bader charges (4 atoms, 3,380 k-points): 21 s on 4 vCPUs (AMD EPYC)."]}}